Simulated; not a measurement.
{"formula": "PbRhIO6", "space_group": "P312", "property": "Bader charges", "method": {"name": "r²SCAN, with Bader's analysis of the density", "program": "our DFT code", "known_error": "In our tests on over 100 crystals, our DFT code's and VASP's mean charges of an element differed by 0.01 e in the median, and by about 0.3 e at most, in perchlorates, where our DFT code's match a calculation with all the electrons."}, "notes": ["A Bader charge is not an oxidation state: in a salt it's usually smaller, and in an alloy it also counts how the atoms share the space.", "Our own script averages the atoms' charges, and gives any maximum of the density on a bond between two like atoms of a non-metal or metalloid to those atoms.", "The values leave out spin–orbit coupling.", "The remaining notes are on the crystal's structure and ground state.", "In our tests on compounds of Rh, Ir, Pd, Pt or Au with oxygen or a halogen, the gap in r²SCAN was typically 30 to 50% narrower than HSE06's, which may itself be too wide.", "With spin–orbit coupling a gap in r²SCAN is usually too narrow, so it needn't be nearer the real one than the gap without."], "values": {"mean_charges_e": {"Pb": 1.59, "Rh": 1.45, "I": 3.41, "O": -1.08}, "mean_basin_volumes_Å3": {"Pb": 21.9, "Rh": 12.0, "I": 9.2, "O": 14.1}}, "structure": {"cell": {"a": 5.224, "c": 5.411}, "sites": [["Pb", "1a", 0, 0, 0], ["Rh", "1d", "1/3", "2/3", 0.5], ["I", "1f", "2/3", "1/3", 0.5], ["O", "6l", 0.3778, 0.0153, 0.6987]], "relaxed_in": "r²SCAN", "starting_structure": "a calculated one from the Alexandria database"}, "ground_state": {"method": "r²SCAN", "program": "our DFT code", "energy_above_hull_meV_per_atom": 35, "magnetic_order": "none"}, "run_times": {"this_property": ["Our DFT code, r²SCAN single point with Bader charges (9 atoms, 7×7×7 k-mesh): 14 s on 4 vCPUs (Intel Xeon)."]}}